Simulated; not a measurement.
{"material": "amorphous Sc₀.₉B₀.₁O₁.₅ on GaN", "family": "amorphous insulators on GaN and silicon carbide", "design": {"channel": "GaN", "host": "Sc", "guest": "B", "share": 0.1, "nitrogen": 0}, "what": "one periodic stack of amorphous Sc₀.₉B₀.₁O₁.₅ and GaN(0001), with two interfaces", "formula": "Ga120Sc41B5H18N120O78", "method": "Quenched from the melt with the learned potential PET-MAD, and partly relaxed in r²SCAN with the channel's inner planes held. The barriers use this stack's line-up, HSE06 edges for the channel, and dielectric-dependent PBE0 edges for the vibrating glass. The channel is two mirrored halves, whose backs are capped with hydrogen and face each other across a gap.", "check_against_measurements": {"summary": "Barriers for holes were compared with 18 photoemission values from three groups, mostly of simple oxides on GaN. A change of insulator within one group's values was 0.63 eV off, against 1.03 eV for predicting no change, but among the metal oxides alone it was hardly better than predicting no change. Barriers for electrons failed the same check (1.6 eV off, no better than no change), and oxynitrides, the interface's own dipole and the other properties are unchecked.", "properties": {"barrier for holes": {"bar": "missed, with an error in a change of 0.63 eV, where 0.5 was allowed and predicting no change gives 1.03", "least_change_taken_as_resolved": "0.65 eV"}}, "failed": {"barrier for electrons": "an error in a change of 1.63 eV, against a bar of 0.50 and 1.60 for predicting no change"}}, "known_limit": "Against 12 measured cases on GaN and SiC, ten of this method's conduction edges were within about 0.8 eV, as often high as low. MgO's was about 3 eV too low, and that of an oxide of Al and Ti 1.5 eV too high. So a change in the barrier for electrons between insulators was no better than predicting none.", "caveats": ["By our own rule, a cell is partly crystallised if its cations' strongest Bragg peak is over half a perfect crystal's. Glassy ones have 0.15 to 0.4 of it, and some lie between.", "The hybrid's gaps of these glasses can miss those of real films by about 2 eV either way. Silica's is 9.9 eV against a measured 8.9 (Afanas'ev and Stesmans, 2000), and MgO's barriers on GaN are 2.3 eV for holes and 0.1 for electrons, against a measured 1.2 and 2.8 (Supardan and colleagues, 2019)."], "quench_ps": 13.8, "partly_crystallised": false, "strongest_bragg_peak_of_the_cations": 0.242, "barriers_ev": {"electrons": 1.288, "holes": 1.608}, "r2scan_gap_at_one_k_point_ev": 2.411, "largest_force_left_ev_angstrom": 0.06, "structure_from_learned_potential": {"lattice_angstrom": [[9.567, 5.524, 0.0], [-9.567, 5.524, 0.0], [0.0, 0.0, 47.151]], "sites_fractional": [["Ga", 0.9967, 0.4971, 0.5949], ["Ga", 0.165, 0.8304, 0.5936], ["Ga", 0.0003, 0.9996, 0.5949], ["Ga", 0.1687, 0.3332, 0.5958], ["Ga", 0.3322, 0.6648, 0.5955], ["Ga", 0.3338, 0.166, 0.5949], ["Ga", 0.4988, 0.5009, 0.5962], ["Ga", 0.6663, 0.8346, 0.5959], ["Ga", 0.499, 0.9974, 0.5926], ["Ga", 0.6677, 0.3338, 0.5934], ["Ga", 0.8314, 0.664, 0.5954], ["Ga", 0.8318, 0.164, 0.5957], ["N", 0.1654, 0.6625, 0.5812], ["N", 0.3312, 0.9987, 0.5808], ["N", 0.167, 0.1665, 0.5819], ["N", 0.3323, 0.4991, 0.5817], ["N", 0.499, 0.8294, 0.5813], ["N", 0.4994, 0.335, 0.5816], ["N", 0.6659, 0.6673, 0.5821], ["N", 0.833, 0.9987, 0.5816], ["N", 0.6679, 0.1658, 0.5808], ["N", 0.8338, 0.5006, 0.5809], ["N", 0.9972, 0.8318, 0.5813], ["N", 0.0002, 0.331, 0.5821], ["Ga", 0.1667, 0.6658, 0.54], ["Ga", 0.3328, 1.0, 0.5396], ["Ga", 0.1667, 0.1668, 0.5402], ["Ga", 0.3333, 0.4999, 0.5403], ["Ga", 0.5, 0.8321, 0.5399], ["Ga", 0.4997, 0.334, 0.5401], ["Ga", 0.6665, 0.6668, 0.5405], ["Ga", 0.8331, 0.9997, 0.5402], ["Ga", 0.6676, 0.1668, 0.5397], ["Ga", 0.8339, 0.5007, 0.5397], ["Ga", 0.9992, 0.833, 0.54], ["Ga", 0.0002, 0.3329, 0.5404], ["N", 0.0, 0.5, 0.5264], ["N", 0.1667, 0.8333, 0.5264], ["N", 0.0, 0.0, 0.5264], ["N", 0.1667, 0.3333, 0.5264], ["N", 0.3333, 0.6667, 0.5264], ["N", 0.3333, 0.1667, 0.5264], ["N", 0.5, 0.5, 0.5264], ["N", 0.6667, 0.8333, 0.5264], ["N", 0.5, 0.0, 0.5264], ["N", 0.6667, 0.3333, 0.5264], ["N", 0.8333, 0.6667, 0.5264], ["N", 0.8333, 0.1667, 0.5264], ["Ga", 0.0, 0.5, 0.4849], ["Ga", 0.1667, 0.8333, 0.4849], ["Ga", 0.0, 0.0, 0.4849], ["Ga", 0.1667, 0.3333, 0.4849], ["Ga", 0.3333, 0.6667, 0.4849], ["Ga", 0.3333, 0.1667, 0.4849], ["Ga", 0.5, 0.5, 0.4849], ["Ga", 0.6667, 0.8333, 0.4849], ["Ga", 0.5, 0.0, 0.4849], ["Ga", 0.6667, 0.3333, 0.4849], ["Ga", 0.8333, 0.6667, 0.4849], ["Ga", 0.8333, 0.1667, 0.4849], ["N", 0.1667, 0.6667, 0.4713], ["N", 0.3333, 1.0, 0.4713], ["N", 0.1667, 0.1667, 0.4713], ["N", 0.3333, 0.5, 0.4713], ["N", 0.5, 0.8333, 0.4713], ["N", 0.5, 0.3333, 0.4713], ["N", 0.6667, 0.6667, 0.4713], ["N", 0.8333, 1.0, 0.4713], ["N", 0.6667, 0.1667, 0.4713], ["N", 0.8333, 0.5, 0.4713], ["N", 0.0, 0.8333, 0.4713], ["N", 1.0, 0.3333, 0.4713], ["Ga", 0.1667, 0.6667, 0.4298], ["Ga", 0.3333, 1.0, 0.4298], ["Ga", 0.1667, 0.1667, 0.4298], ["Ga", 0.3333, 0.5, 0.4298], ["Ga", 0.5, 0.8333, 0.4298], ["Ga", 0.5, 0.3333, 0.4298], ["Ga", 0.6667, 0.6667, 0.4298], ["Ga", 0.8333, 1.0, 0.4298], ["Ga", 0.6667, 0.1667, 0.4298], ["Ga", 0.8333, 0.5, 0.4298], ["Ga", 0.0, 0.8333, 0.4298], ["Ga", 1.0, 0.3333, 0.4298], ["N", 0.0, 0.5, 0.4162], ["N", 0.1667, 0.8333, 0.4162], ["N", 0.0, 0.0, 0.4162], ["N", 0.1667, 0.3333, 0.4162], ["N", 0.3333, 0.6667, 0.4162], ["N", 0.3333, 0.1667, 0.4162], ["N", 0.5, 0.5, 0.4162], ["N", 0.6667, 0.8333, 0.4162], ["N", 0.5, 0.0, 0.4162], ["N", 0.6667, 0.3333, 0.4162], ["N", 0.8333, 0.6667, 0.4162], ["N", 0.8333, 0.1667, 0.4162], ["Ga", 0.0, 0.5, 0.3747], ["Ga", 0.1667, 0.8333, 0.3747], ["Ga", 0.0, 0.0, 0.3747], ["Ga", 0.1667, 0.3333, 0.3747], ["Ga", 0.3333, 0.6667, 0.3747], ["Ga", 0.3333, 0.1667, 0.3747], ["Ga", 0.5, 0.5, 0.3747], ["Ga", 0.6667, 0.8333, 0.3747], ["Ga", 0.5, 0.0, 0.3747], ["Ga", 0.6667, 0.3333, 0.3747], ["Ga", 0.8333, 0.6667, 0.3747], ["Ga", 0.8333, 0.1667, 0.3747], ["N", 0.1667, 0.6667, 0.3612], ["N", 0.3333, 1.0, 0.3612], ["N", 0.1667, 0.1667, 0.3612], ["N", 0.3333, 0.5, 0.3612], ["N", 0.5, 0.8333, 0.3612], ["N", 0.5, 0.3333, 0.3612], ["N", 0.6667, 0.6667, 0.3612], ["N", 0.8333, 1.0, 0.3612], ["N", 0.6667, 0.1667, 0.3612], ["N", 0.8333, 0.5, 0.3612], ["N", 0.0, 0.8333, 0.3612], ["N", 1.0, 0.3333, 0.3612], ["H", 0.3333, 1.0, 0.3395], ["H", 0.1667, 0.1667, 0.3395], ["H", 0.3333, 0.5, 0.3395], ["H", 0.5, 0.8333, 0.3395], ["H", 0.6667, 0.6667, 0.3395], ["H", 0.6667, 0.1667, 0.3395], ["H", 0.8333, 0.5, 0.3395], ["H", 0.0, 0.8333, 0.3395], ["H", 1.0, 0.3333, 0.3395], ["Ga", 0.0003, 0.5041, 0.0007], ["Ga", 0.1671, 0.8349, 0.9987], ["Ga", 0.0016, 0.0004, 0.0003], ["Ga", 0.1646, 0.333, 0.0006], ["Ga", 0.3317, 0.6676, 0.0011], ["Ga", 0.3345, 0.1694, 0.9979], ["Ga", 0.5007, 0.4987, 0.9995], ["Ga", 0.6657, 0.8325, 0.0013], ["Ga", 0.4984, 0.0032, 0.9994], ["Ga", 0.6677, 0.3349, 0.9991], ["Ga", 0.8333, 0.6689, 0.9983], ["Ga", 0.8308, 0.1678, 0.0022], ["N", 0.1675, 0.6705, 0.014], ["N", 0.331, 0.0021, 0.0129], ["N", 0.1674, 0.1674, 0.0132], ["N", 0.3337, 0.5004, 0.0133], ["N", 0.4995, 0.8352, 0.0137], ["N", 0.4985, 0.3332, 0.0134], ["N", 0.6655, 0.6655, 0.0134], ["N", 0.8339, 0.9996, 0.0139], ["N", 0.6639, 0.1668, 0.014], ["N", 0.8335, 0.5038, 0.0132], ["N", 0.0005, 0.8336, 0.0131], ["N", 0.9997, 0.3358, 0.0143], ["Ga", 0.1668, 0.6676, 0.0551], ["Ga", 0.3328, 0.0005, 0.0544], ["Ga", 0.1674, 0.1666, 0.0547], ["Ga", 0.3339, 0.5, 0.0549], ["Ga", 0.5, 0.834, 0.055], ["Ga", 0.4996, 0.3329, 0.0545], ["Ga", 0.6667, 0.666, 0.0548], ["Ga", 0.8338, 0.9998, 0.0553], ["Ga", 0.6657, 0.1667, 0.0551], ["Ga", 0.833, 0.5006, 0.0546], ["Ga", 0.0001, 0.8329, 0.0546], ["Ga", 0.0004, 0.3341, 0.0553], ["N", 0.0, 0.5, 0.0687], ["N", 0.1667, 0.8333, 0.0687], ["N", 0.0, 0.0, 0.0687], ["N", 0.1667, 0.3333, 0.0687], ["N", 0.3333, 0.6667, 0.0687], ["N", 0.3333, 0.1667, 0.0687], ["N", 0.5, 0.5, 0.0687], ["N", 0.6667, 0.8333, 0.0687], ["N", 0.5, 0.0, 0.0687], ["N", 0.6667, 0.3333, 0.0687], ["N", 0.8333, 0.6667, 0.0687], ["N", 0.8333, 0.1667, 0.0687], ["Ga", 0.0, 0.5, 0.1102], ["Ga", 0.1667, 0.8333, 0.1102], ["Ga", 0.0, 0.0, 0.1102], ["Ga", 0.1667, 0.3333, 0.1102], ["Ga", 0.3333, 0.6667, 0.1102], ["Ga", 0.3333, 0.1667, 0.1102], ["Ga", 0.5, 0.5, 0.1102], ["Ga", 0.6667, 0.8333, 0.1102], ["Ga", 0.5, 0.0, 0.1102], ["Ga", 0.6667, 0.3333, 0.1102], ["Ga", 0.8333, 0.6667, 0.1102], ["Ga", 0.8333, 0.1667, 0.1102], ["N", 0.1667, 0.6667, 0.1237], ["N", 0.3333, 1.0, 0.1237], ["N", 0.1667, 0.1667, 0.1237], ["N", 0.3333, 0.5, 0.1237], ["N", 0.5, 0.8333, 0.1237], ["N", 0.5, 0.3333, 0.1237], ["N", 0.6667, 0.6667, 0.1237], ["N", 0.8333, 1.0, 0.1237], ["N", 0.6667, 0.1667, 0.1237], ["N", 0.8333, 0.5, 0.1237], ["N", 0.0, 0.8333, 0.1237], ["N", 1.0, 0.3333, 0.1237], ["Ga", 0.1667, 0.6667, 0.1652], ["Ga", 0.3333, 1.0, 0.1652], ["Ga", 0.1667, 0.1667, 0.1652], ["Ga", 0.3333, 0.5, 0.1652], ["Ga", 0.5, 0.8333, 0.1652], ["Ga", 0.5, 0.3333, 0.1652], ["Ga", 0.6667, 0.6667, 0.1652], ["Ga", 0.8333, 1.0, 0.1652], ["Ga", 0.6667, 0.1667, 0.1652], ["Ga", 0.8333, 0.5, 0.1652], ["Ga", 0.0, 0.8333, 0.1652], ["Ga", 1.0, 0.3333, 0.1652], ["N", 0.0, 0.5, 0.1788], ["N", 0.1667, 0.8333, 0.1788], ["N", 0.0, 0.0, 0.1788], ["N", 0.1667, 0.3333, 0.1788], ["N", 0.3333, 0.6667, 0.1788], ["N", 0.3333, 0.1667, 0.1788], ["N", 0.5, 0.5, 0.1788], ["N", 0.6667, 0.8333, 0.1788], ["N", 0.5, 0.0, 0.1788], ["N", 0.6667, 0.3333, 0.1788], ["N", 0.8333, 0.6667, 0.1788], ["N", 0.8333, 0.1667, 0.1788], ["Ga", 0.0, 0.5, 0.2203], ["Ga", 0.1667, 0.8333, 0.2203], ["Ga", 0.0, 0.0, 0.2203], ["Ga", 0.1667, 0.3333, 0.2203], ["Ga", 0.3333, 0.6667, 0.2203], ["Ga", 0.3333, 0.1667, 0.2203], ["Ga", 0.5, 0.5, 0.2203], ["Ga", 0.6667, 0.8333, 0.2203], ["Ga", 0.5, 0.0, 0.2203], ["Ga", 0.6667, 0.3333, 0.2203], ["Ga", 0.8333, 0.6667, 0.2203], ["Ga", 0.8333, 0.1667, 0.2203], ["N", 0.1667, 0.6667, 0.2339], ["N", 0.3333, 1.0, 0.2339], ["N", 0.1667, 0.1667, 0.2339], ["N", 0.3333, 0.5, 0.2339], ["N", 0.5, 0.8333, 0.2339], ["N", 0.5, 0.3333, 0.2339], ["N", 0.6667, 0.6667, 0.2339], ["N", 0.8333, 1.0, 0.2339], ["N", 0.6667, 0.1667, 0.2339], ["N", 0.8333, 0.5, 0.2339], ["N", 0.0, 0.8333, 0.2339], ["N", 1.0, 0.3333, 0.2339], ["H", 0.3333, 1.0, 0.2555], ["H", 0.1667, 0.1667, 0.2555], ["H", 0.3333, 0.5, 0.2555], ["H", 0.5, 0.8333, 0.2555], ["H", 0.6667, 0.6667, 0.2555], ["H", 0.6667, 0.1667, 0.2555], ["H", 0.8333, 0.5, 0.2555], ["H", 0.0, 0.8333, 0.2555], ["H", 1.0, 0.3333, 0.2555], ["Sc", 0.1692, 0.1675, 0.9337], ["Sc", 0.3778, 0.8204, 0.7657], ["O", 0.77, 0.9414, 0.7991], ["O", 0.1506, 0.4919, 0.6807], ["O", 0.4847, 0.1659, 0.9112], ["O", 0.6108, 0.2918, 0.6854], ["O", 0.4955, 0.6718, 0.9158], ["Sc", 0.2727, 0.6534, 0.8233], ["O", 0.4745, 0.9821, 0.9608], ["O", 0.7558, 0.0194, 0.6999], ["Sc", 0.1796, 0.3942, 0.8828], ["Sc", 0.5356, 0.3281, 0.9342], ["O", 0.004, 0.2793, 0.8621], ["O", 0.6792, 0.5079, 0.9108], ["O", 0.8377, 0.3867, 0.7958], ["O", 0.577, 0.9446, 0.7464], ["O", 0.4486, 0.8281, 0.8407], ["O", 0.3317, 0.6666, 0.9613], ["O", 0.6676, 0.3278, 0.6322], ["Sc", 0.653, 0.9323, 0.8343], ["O", 0.3449, 0.3472, 0.6836], ["B", 0.3609, 0.5806, 0.765], ["O", 0.7387, 0.123, 0.8482], ["O", 0.7146, 0.7322, 0.7383], ["O", 0.257, 0.8592, 0.742], ["O", 0.9149, 0.0297, 0.7595], ["Sc", 0.8561, 0.8186, 0.7705], ["O", 0.3862, 0.6624, 0.7899], ["O", 0.0883, 0.4723, 0.8139], ["Sc", 0.1462, 0.6541, 0.6566], ["Sc", 0.9828, 0.3387, 0.9412], ["O", 0.8187, 0.6536, 0.635], ["O", 0.9827, 0.4799, 0.6344], ["O", 0.9865, 0.8261, 0.7407], ["O", 0.2586, 0.1291, 0.7865], ["O", 0.0201, 0.5116, 0.962], ["Sc", 0.497, 0.8358, 0.9417], ["O", 0.2778, 0.4413, 0.7658], ["O", 0.8406, 0.1674, 0.9634], ["O", 0.8901, 0.4936, 0.8523], ["Sc", 0.8364, 0.1744, 0.8877], ["O", 0.3826, 0.1527, 0.7217], ["O", 0.6726, 0.8489, 0.636], ["O", 0.3258, 0.6672, 0.6355], ["O", 0.5076, 0.0277, 0.6853], ["Sc", 0.3451, 0.0112, 0.9304], ["O", 0.4951, 0.5288, 0.635], ["O", 0.1143, 0.5643, 0.7512], ["Sc", 0.0176, 0.4766, 0.714], ["O", 0.0084, 0.674, 0.9114], ["O", 0.8633, 0.3381, 0.685], ["O", 0.4989, 0.9965, 0.6312], ["Sc", 0.5081, 0.1615, 0.6512], ["O", 0.1615, 0.4946, 0.9164], ["O", 0.3353, 0.174, 0.9581], ["Sc", 0.5046, 0.3625, 0.7073], ["O", 0.1647, 0.3325, 0.9611], ["Sc", 0.663, 0.6729, 0.6571], ["Sc", 0.0671, 0.7165, 0.7592], ["B", 0.873, 0.0589, 0.7853], ["O", 0.845, 0.8297, 0.68], ["O", 0.0081, 0.9999, 0.6348], ["B", 0.723, 0.8736, 0.8955], ["O", 0.2922, 0.7907, 0.6821], ["O", 0.808, 0.8384, 0.9108], ["O", 0.3509, 0.8198, 0.9116], ["Sc", 0.1981, 0.1699, 0.6615], ["Sc", 0.8451, 0.0004, 0.6588], ["O", 0.6776, 0.5456, 0.6877], ["Sc", 0.4678, 0.847, 0.6602], ["Sc", 0.5966, 0.796, 0.7208], ["O", 0.6945, 0.972, 0.9088], ["O", 0.0043, 0.0031, 0.9602], ["Sc", 0.3003, 0.9537, 0.7034], ["O", 0.6652, 0.8375, 0.9616], ["O", 0.1378, 0.7998, 0.6317], ["Sc", 0.9623, 0.5755, 0.8151], ["Sc", 0.3327, 0.4973, 0.9389], ["O", 0.1689, 0.989, 0.68], ["Sc", 0.8997, 0.2965, 0.8285], ["B", 0.5878, 0.0651, 0.7574], ["Sc", 0.427, 0.1797, 0.761], ["O", 0.4158, 0.6681, 0.7418], ["O", 0.6662, 0.1956, 0.7459], ["Sc", 0.4326, 0.7437, 0.8806], ["O", 0.1806, 0.3378, 0.636], ["O", 0.6645, 0.3356, 0.9615], ["Sc", 0.8478, 0.5038, 0.8941], ["O", 0.8557, 0.3362, 0.9083], ["O", 0.1611, 0.0013, 0.9157], ["Sc", 0.8387, 0.0093, 0.9433], ["O", 0.9785, 0.6517, 0.6807], ["O", 0.292, 0.5718, 0.8615], ["O", 0.2923, 0.3434, 0.9098], ["O", 0.0275, 0.9247, 0.801], ["Sc", 0.6884, 0.1712, 0.7031], ["O", 0.4896, 0.0418, 0.778], ["O", 0.5146, 0.7039, 0.6822], ["Sc", 0.1594, 0.6645, 0.9348], ["Sc", 0.8477, 0.6941, 0.7115], ["Sc", 0.0099, 0.8331, 0.6563], ["Sc", 0.9439, 0.1182, 0.72], ["Sc", 0.0807, 0.3907, 0.7729], ["O", 0.9814, 0.1702, 0.9163], ["Sc", 0.3372, 0.5048, 0.6622], ["O", 0.0217, 0.1642, 0.6804], ["O", 0.9368, 0.1927, 0.7953], ["O", 0.9801, 0.2973, 0.7345], ["Sc", 0.6666, 0.6512, 0.9345], ["Sc", 0.7557, 0.44, 0.7643], ["O", 0.17, 0.7358, 0.7991], ["B", 0.1429, 0.0267, 0.7939], ["O", 0.8335, 0.7001, 0.9597], ["O", 0.5018, 0.499, 0.9592], ["O", 0.8792, 0.5381, 0.7319], ["O", 0.6653, 0.829, 0.8692], ["Sc", 0.0009, 0.3245, 0.6561], ["O", 0.5582, 0.3791, 0.752], ["O", 0.8685, 0.6391, 0.7846], ["O", 0.3435, 0.1672, 0.6343], ["Sc", 0.0047, 0.8311, 0.9339], ["O", 0.8489, 0.1568, 0.6348], ["O", 0.1589, 0.8263, 0.9588], ["Sc", 0.79, 0.4638, 0.663]]}, "structure_after_r2scan": {"lattice_angstrom": [[9.567, 5.524, 0.0], [-9.567, 5.524, 0.0], [0.0, 0.0, 47.151]], "sites_fractional": [["Ga", 0.9963, 0.4985, 0.5947], ["Ga", 0.1636, 0.8318, 0.5939], ["Ga", 0.9996, 0.0008, 0.5952], ["Ga", 0.1679, 0.3348, 0.5961], ["Ga", 0.3314, 0.6667, 0.5958], ["Ga", 0.3328, 0.1677, 0.5951], ["Ga", 0.4971, 0.5025, 0.5964], ["Ga", 0.6659, 0.8366, 0.5958], ["Ga", 0.4983, 0.9991, 0.5931], ["Ga", 0.6667, 0.3346, 0.5935], ["Ga", 0.8303, 0.6649, 0.5957], ["Ga", 0.8318, 0.1653, 0.5955], ["N", 0.1652, 0.6647, 0.5813], ["N", 0.3305, 0.0001, 0.5811], ["N", 0.1661, 0.1679, 0.5821], ["N", 0.3311, 0.5009, 0.5818], ["N", 0.4982, 0.8314, 0.5815], ["N", 0.4986, 0.3365, 0.5818], ["N", 0.665, 0.6685, 0.5822], ["N", 0.833, 1.0, 0.5816], ["N", 0.6672, 0.1668, 0.581], ["N", 0.8327, 0.5015, 0.581], ["N", 0.9961, 0.833, 0.5815], ["N", 0.9999, 0.3323, 0.582], ["Ga", 0.1668, 0.6662, 0.5401], ["Ga", 0.3327, 0.0002, 0.5398], ["Ga", 0.1665, 0.167, 0.5404], ["Ga", 0.333, 0.5001, 0.5404], ["Ga", 0.4998, 0.8324, 0.5401], ["Ga", 0.4996, 0.3343, 0.5403], ["Ga", 0.6664, 0.6669, 0.5407], ["Ga", 0.8332, 0.9998, 0.5403], ["Ga", 0.6674, 0.1668, 0.5398], ["Ga", 0.8336, 0.5008, 0.5398], ["Ga", 0.9989, 0.8331, 0.5402], ["Ga", 0.0003, 0.3331, 0.5405], ["N", 0.0, 0.5, 0.5264], ["N", 0.1667, 0.8333, 0.5264], ["N", 0.0, 0.0, 0.5264], ["N", 0.1667, 0.3333, 0.5264], ["N", 0.3333, 0.6667, 0.5264], ["N", 0.3333, 0.1667, 0.5264], ["N", 0.5, 0.5, 0.5264], ["N", 0.6667, 0.8333, 0.5264], ["N", 0.5, 0.0, 0.5264], ["N", 0.6667, 0.3333, 0.5264], ["N", 0.8333, 0.6667, 0.5264], ["N", 0.8333, 0.1667, 0.5264], ["Ga", 0.0, 0.5, 0.4849], ["Ga", 0.1667, 0.8333, 0.4849], ["Ga", 0.0, 0.0, 0.4849], ["Ga", 0.1667, 0.3333, 0.4849], ["Ga", 0.3333, 0.6667, 0.4849], ["Ga", 0.3333, 0.1667, 0.4849], ["Ga", 0.5, 0.5, 0.4849], ["Ga", 0.6667, 0.8333, 0.4849], ["Ga", 0.5, 0.0, 0.4849], ["Ga", 0.6667, 0.3333, 0.4849], ["Ga", 0.8333, 0.6667, 0.4849], ["Ga", 0.8333, 0.1667, 0.4849], ["N", 0.1667, 0.6667, 0.4713], ["N", 0.3333, 1.0, 0.4713], ["N", 0.1667, 0.1667, 0.4713], ["N", 0.3333, 0.5, 0.4713], ["N", 0.5, 0.8333, 0.4713], ["N", 0.5, 0.3333, 0.4713], ["N", 0.6667, 0.6667, 0.4713], ["N", 0.8333, 1.0, 0.4713], ["N", 0.6667, 0.1667, 0.4713], ["N", 0.8333, 0.5, 0.4713], ["N", 0.0, 0.8333, 0.4713], ["N", 1.0, 0.3333, 0.4713], ["Ga", 0.1667, 0.6667, 0.4298], ["Ga", 0.3333, 1.0, 0.4298], ["Ga", 0.1667, 0.1667, 0.4298], ["Ga", 0.3333, 0.5, 0.4298], ["Ga", 0.5, 0.8333, 0.4298], ["Ga", 0.5, 0.3333, 0.4298], ["Ga", 0.6667, 0.6667, 0.4298], ["Ga", 0.8333, 1.0, 0.4298], ["Ga", 0.6667, 0.1667, 0.4298], ["Ga", 0.8333, 0.5, 0.4298], ["Ga", 0.0, 0.8333, 0.4298], ["Ga", 1.0, 0.3333, 0.4298], ["N", 0.0, 0.5, 0.4162], ["N", 0.1667, 0.8333, 0.4162], ["N", 0.0, 0.0, 0.4162], ["N", 0.1667, 0.3333, 0.4162], ["N", 0.3333, 0.6667, 0.4162], ["N", 0.3333, 0.1667, 0.4162], ["N", 0.5, 0.5, 0.4162], ["N", 0.6667, 0.8333, 0.4162], ["N", 0.5, 0.0, 0.4162], ["N", 0.6667, 0.3333, 0.4162], ["N", 0.8333, 0.6667, 0.4162], ["N", 0.8333, 0.1667, 0.4162], ["Ga", 0.0, 0.5, 0.3747], ["Ga", 0.1667, 0.8333, 0.3747], ["Ga", 0.0, 0.0, 0.3747], ["Ga", 0.1667, 0.3333, 0.3747], ["Ga", 0.3333, 0.6667, 0.3747], ["Ga", 0.3333, 0.1667, 0.3747], ["Ga", 0.5, 0.5, 0.3747], ["Ga", 0.6667, 0.8333, 0.3747], ["Ga", 0.5, 0.0, 0.3747], ["Ga", 0.6667, 0.3333, 0.3747], ["Ga", 0.8333, 0.6667, 0.3747], ["Ga", 0.8333, 0.1667, 0.3747], ["N", 0.1667, 0.6667, 0.3612], ["N", 0.3333, 1.0, 0.3612], ["N", 0.1667, 0.1667, 0.3612], ["N", 0.3333, 0.5, 0.3612], ["N", 0.5, 0.8333, 0.3612], ["N", 0.5, 0.3333, 0.3612], ["N", 0.6667, 0.6667, 0.3612], ["N", 0.8333, 1.0, 0.3612], ["N", 0.6667, 0.1667, 0.3612], ["N", 0.8333, 0.5, 0.3612], ["N", 0.0, 0.8333, 0.3612], ["N", 1.0, 0.3333, 0.3612], ["H", 0.3333, 1.0, 0.3395], ["H", 0.1667, 0.1667, 0.3395], ["H", 0.3333, 0.5, 0.3395], ["H", 0.5, 0.8333, 0.3395], ["H", 0.6667, 0.6667, 0.3395], ["H", 0.6667, 0.1667, 0.3395], ["H", 0.8333, 0.5, 0.3395], ["H", 0.0, 0.8333, 0.3395], ["H", 1.0, 0.3333, 0.3395], ["Ga", 0.0018, 0.5025, 0.0007], ["Ga", 0.1684, 0.8329, 0.9987], ["Ga", 0.0034, 0.999, 0.0005], ["Ga", 0.166, 0.3314, 0.0006], ["Ga", 0.3332, 0.6659, 0.001], ["Ga", 0.3364, 0.1679, 0.998], ["Ga", 0.5023, 0.4972, 0.9996], ["Ga", 0.6673, 0.8312, 0.0015], ["Ga", 0.4996, 0.0013, 0.9994], ["Ga", 0.669, 0.3334, 0.9992], ["Ga", 0.8347, 0.6676, 0.9986], ["Ga", 0.8324, 0.1664, 0.0022], ["N", 0.1692, 0.6691, 0.0138], ["N", 0.3325, 0.0005, 0.0127], ["N", 0.1692, 0.1662, 0.0132], ["N", 0.3352, 0.499, 0.0131], ["N", 0.5008, 0.8337, 0.0136], ["N", 0.5001, 0.3319, 0.0134], ["N", 0.667, 0.6642, 0.0134], ["N", 0.8357, 0.9984, 0.0139], ["N", 0.6654, 0.1651, 0.0139], ["N", 0.8352, 0.5025, 0.0132], ["N", 0.0024, 0.8324, 0.0131], ["N", 0.0012, 0.3344, 0.0141], ["Ga", 0.1669, 0.6675, 0.0551], ["Ga", 0.3329, 0.0003, 0.0544], ["Ga", 0.1676, 0.1666, 0.0547], ["Ga", 0.334, 0.4999, 0.0548], ["Ga", 0.5001, 0.8339, 0.055], ["Ga", 0.4997, 0.3328, 0.0546], ["Ga", 0.6668, 0.6658, 0.0549], ["Ga", 0.834, 0.9997, 0.0553], ["Ga", 0.6658, 0.1665, 0.055], ["Ga", 0.8333, 0.5005, 0.0546], ["Ga", 0.0004, 0.8327, 0.0546], ["Ga", 0.0005, 0.3339, 0.0553], ["N", 0.0, 0.5, 0.0687], ["N", 0.1667, 0.8333, 0.0687], ["N", 0.0, 0.0, 0.0687], ["N", 0.1667, 0.3333, 0.0687], ["N", 0.3333, 0.6667, 0.0687], ["N", 0.3333, 0.1667, 0.0687], ["N", 0.5, 0.5, 0.0687], ["N", 0.6667, 0.8333, 0.0687], ["N", 0.5, 0.0, 0.0687], ["N", 0.6667, 0.3333, 0.0687], ["N", 0.8333, 0.6667, 0.0687], ["N", 0.8333, 0.1667, 0.0687], ["Ga", 0.0, 0.5, 0.1102], ["Ga", 0.1667, 0.8333, 0.1102], ["Ga", 0.0, 0.0, 0.1102], ["Ga", 0.1667, 0.3333, 0.1102], ["Ga", 0.3333, 0.6667, 0.1102], ["Ga", 0.3333, 0.1667, 0.1102], ["Ga", 0.5, 0.5, 0.1102], ["Ga", 0.6667, 0.8333, 0.1102], ["Ga", 0.5, 0.0, 0.1102], ["Ga", 0.6667, 0.3333, 0.1102], ["Ga", 0.8333, 0.6667, 0.1102], ["Ga", 0.8333, 0.1667, 0.1102], ["N", 0.1667, 0.6667, 0.1237], ["N", 0.3333, 1.0, 0.1237], ["N", 0.1667, 0.1667, 0.1237], ["N", 0.3333, 0.5, 0.1237], ["N", 0.5, 0.8333, 0.1237], ["N", 0.5, 0.3333, 0.1237], ["N", 0.6667, 0.6667, 0.1237], ["N", 0.8333, 1.0, 0.1237], ["N", 0.6667, 0.1667, 0.1237], ["N", 0.8333, 0.5, 0.1237], ["N", 0.0, 0.8333, 0.1237], ["N", 1.0, 0.3333, 0.1237], ["Ga", 0.1667, 0.6667, 0.1652], ["Ga", 0.3333, 1.0, 0.1652], ["Ga", 0.1667, 0.1667, 0.1652], ["Ga", 0.3333, 0.5, 0.1652], ["Ga", 0.5, 0.8333, 0.1652], ["Ga", 0.5, 0.3333, 0.1652], ["Ga", 0.6667, 0.6667, 0.1652], ["Ga", 0.8333, 1.0, 0.1652], ["Ga", 0.6667, 0.1667, 0.1652], ["Ga", 0.8333, 0.5, 0.1652], ["Ga", 0.0, 0.8333, 0.1652], ["Ga", 1.0, 0.3333, 0.1652], ["N", 0.0, 0.5, 0.1788], ["N", 0.1667, 0.8333, 0.1788], ["N", 0.0, 0.0, 0.1788], ["N", 0.1667, 0.3333, 0.1788], ["N", 0.3333, 0.6667, 0.1788], ["N", 0.3333, 0.1667, 0.1788], ["N", 0.5, 0.5, 0.1788], ["N", 0.6667, 0.8333, 0.1788], ["N", 0.5, 0.0, 0.1788], ["N", 0.6667, 0.3333, 0.1788], ["N", 0.8333, 0.6667, 0.1788], ["N", 0.8333, 0.1667, 0.1788], ["Ga", 0.0, 0.5, 0.2203], ["Ga", 0.1667, 0.8333, 0.2203], ["Ga", 0.0, 0.0, 0.2203], ["Ga", 0.1667, 0.3333, 0.2203], ["Ga", 0.3333, 0.6667, 0.2203], ["Ga", 0.3333, 0.1667, 0.2203], ["Ga", 0.5, 0.5, 0.2203], ["Ga", 0.6667, 0.8333, 0.2203], ["Ga", 0.5, 0.0, 0.2203], ["Ga", 0.6667, 0.3333, 0.2203], ["Ga", 0.8333, 0.6667, 0.2203], ["Ga", 0.8333, 0.1667, 0.2203], ["N", 0.1667, 0.6667, 0.2339], ["N", 0.3333, 1.0, 0.2339], ["N", 0.1667, 0.1667, 0.2339], ["N", 0.3333, 0.5, 0.2339], ["N", 0.5, 0.8333, 0.2339], ["N", 0.5, 0.3333, 0.2339], ["N", 0.6667, 0.6667, 0.2339], ["N", 0.8333, 1.0, 0.2339], ["N", 0.6667, 0.1667, 0.2339], ["N", 0.8333, 0.5, 0.2339], ["N", 0.0, 0.8333, 0.2339], ["N", 1.0, 0.3333, 0.2339], ["H", 0.3333, 1.0, 0.2555], ["H", 0.1667, 0.1667, 0.2555], ["H", 0.3333, 0.5, 0.2555], ["H", 0.5, 0.8333, 0.2555], ["H", 0.6667, 0.6667, 0.2555], ["H", 0.6667, 0.1667, 0.2555], ["H", 0.8333, 0.5, 0.2555], ["H", 0.0, 0.8333, 0.2555], ["H", 1.0, 0.3333, 0.2555], ["Sc", 0.1718, 0.1623, 0.934], ["Sc", 0.3896, 0.8329, 0.7709], ["O", 0.7862, 0.9383, 0.8], ["O", 0.1435, 0.4955, 0.6809], ["O", 0.4856, 0.1607, 0.911], ["O", 0.6042, 0.2949, 0.6856], ["O", 0.4998, 0.6678, 0.9158], ["Sc", 0.2772, 0.6417, 0.8236], ["O", 0.4764, 0.9774, 0.9607], ["O", 0.7493, 0.0222, 0.7005], ["Sc", 0.1814, 0.3861, 0.8832], ["Sc", 0.5363, 0.3221, 0.9342], ["O", 0.0044, 0.2784, 0.8622], ["O", 0.6814, 0.5021, 0.9108], ["O", 0.846, 0.3888, 0.7939], ["O", 0.5918, 0.9516, 0.7508], ["O", 0.4554, 0.8196, 0.8404], ["O", 0.3354, 0.6631, 0.9611], ["O", 0.6627, 0.3278, 0.6323], ["Sc", 0.6588, 0.9282, 0.8342], ["O", 0.341, 0.3509, 0.6843], ["B", 0.3448, 0.5849, 0.7634], ["O", 0.7401, 0.1169, 0.8488], ["O", 0.7106, 0.7382, 0.7383], ["O", 0.2769, 0.8823, 0.7459], ["O", 0.9223, 0.0356, 0.7595], ["Sc", 0.855, 0.8202, 0.7693], ["O", 0.3898, 0.6561, 0.7897], ["O", 0.0863, 0.4728, 0.8143], ["Sc", 0.1432, 0.6567, 0.6565], ["Sc", 0.9863, 0.3355, 0.9412], ["O", 0.8152, 0.6549, 0.6352], ["O", 0.9836, 0.4837, 0.6339], ["O", 0.9819, 0.8178, 0.739], ["O", 0.2808, 0.1461, 0.7894], ["O", 0.0253, 0.5079, 0.9621], ["Sc", 0.5009, 0.8324, 0.9417], ["O", 0.2448, 0.4504, 0.7619], ["O", 0.8458, 0.1639, 0.9634], ["O", 0.8861, 0.4809, 0.8511], ["Sc", 0.8387, 0.1696, 0.8881], ["O", 0.3826, 0.1597, 0.7226], ["O", 0.6717, 0.8535, 0.6357], ["O", 0.3232, 0.6723, 0.6358], ["O", 0.5049, 0.0315, 0.6867], ["Sc", 0.3471, 0.0049, 0.9302], ["O", 0.4893, 0.5328, 0.6348], ["O", 0.0657, 0.5676, 0.7522], ["Sc", 0.9969, 0.4865, 0.7125], ["O", 0.0087, 0.6662, 0.9115], ["O", 0.8547, 0.3389, 0.683], ["O", 0.4949, 0.9999, 0.6318], ["Sc", 0.5027, 0.164, 0.6518], ["O", 0.1647, 0.4897, 0.9163], ["O", 0.3379, 0.1703, 0.9582], ["Sc", 0.5022, 0.3684, 0.7084], ["O", 0.1677, 0.3288, 0.9611], ["Sc", 0.6582, 0.6775, 0.6565], ["Sc", 0.087, 0.7524, 0.7634], ["B", 0.8783, 0.0602, 0.7855], ["O", 0.8413, 0.8311, 0.6797], ["O", 0.0062, 0.002, 0.6352], ["B", 0.7284, 0.8692, 0.8955], ["O", 0.2862, 0.7964, 0.6827], ["O", 0.812, 0.8333, 0.911], ["O", 0.3544, 0.8151, 0.9114], ["Sc", 0.1953, 0.1746, 0.6621], ["Sc", 0.8419, 0.0031, 0.6592], ["O", 0.6643, 0.5481, 0.6866], ["Sc", 0.4627, 0.8517, 0.6611], ["Sc", 0.5915, 0.8042, 0.7214], ["O", 0.6986, 0.9666, 0.9088], ["O", 0.007, 0.9992, 0.9603], ["Sc", 0.3002, 0.9597, 0.7049], ["O", 0.6687, 0.8351, 0.9617], ["O", 0.1343, 0.8037, 0.632], ["Sc", 0.9651, 0.573, 0.8145], ["Sc", 0.3354, 0.4929, 0.9389], ["O", 0.1696, 0.9947, 0.6806], ["Sc", 0.8956, 0.2965, 0.8297], ["B", 0.5941, 0.0688, 0.761], ["Sc", 0.4412, 0.1836, 0.7612], ["O", 0.4027, 0.6825, 0.7417], ["O", 0.6486, 0.1949, 0.7472], ["Sc", 0.4377, 0.7387, 0.8807], ["O", 0.1786, 0.3409, 0.6363], ["O", 0.6659, 0.3317, 0.9616], ["Sc", 0.8481, 0.4975, 0.8937], ["O", 0.8582, 0.3326, 0.9083], ["O", 0.1624, 0.9949, 0.9159], ["Sc", 0.8424, 0.0053, 0.9434], ["O", 0.9743, 0.6505, 0.6814], ["O", 0.2975, 0.5641, 0.8621], ["O", 0.2965, 0.3382, 0.9101], ["O", 0.0573, 0.9167, 0.7938], ["Sc", 0.6867, 0.1813, 0.7041], ["O", 0.5045, 0.0465, 0.7833], ["O", 0.5118, 0.711, 0.6826], ["Sc", 0.1627, 0.6601, 0.9346], ["Sc", 0.8358, 0.6886, 0.7107], ["Sc", 0.0092, 0.838, 0.6572], ["Sc", 0.9371, 0.1256, 0.7203], ["Sc", 0.0469, 0.3928, 0.772], ["O", 0.9854, 0.1668, 0.9161], ["Sc", 0.3327, 0.5081, 0.663], ["O", 0.0168, 0.1673, 0.6809], ["O", 0.9274, 0.1922, 0.7952], ["O", 0.9495, 0.2979, 0.7333], ["Sc", 0.6693, 0.6456, 0.9346], ["Sc", 0.7564, 0.4479, 0.7636], ["O", 0.1901, 0.742, 0.8005], ["B", 0.168, 0.0332, 0.7922], ["O", 0.8353, 0.6957, 0.96], ["O", 0.5045, 0.4955, 0.9593], ["O", 0.8248, 0.5035, 0.7254], ["O", 0.6732, 0.826, 0.8691], ["Sc", 0.9976, 0.3282, 0.6561], ["O", 0.5551, 0.3842, 0.7536], ["O", 0.8722, 0.6434, 0.7844], ["O", 0.3402, 0.1713, 0.6345], ["Sc", 0.006, 0.8245, 0.9339], ["O", 0.8494, 0.1586, 0.6344], ["O", 0.1612, 0.8213, 0.9587], ["Sc", 0.7796, 0.4645, 0.6632]]}, "definitions": "The barrier for holes is the channel's valence edge less the insulator's, and that for electrons is the insulator's conduction edge less the channel's. By our own rule, the glass's valence edge passes over one filled level for every 20 anions, which in oxides usually puts it 0.2 to 0.7 eV under the highest, and with nitrogen can put it further. Its conduction edge passes over up to as many empty levels that are spread over fewer than ten atoms.", "run_times": ["r²SCAN and HSE06 on the channel's crystal (4 atoms): 11 s on 16 vCPUs (Intel Xeon).", "melt, quench and vibrations of the glass with PET-MAD, 6 runs (105 atoms): 1,580 to 1,895 s each on 4 vCPUs (AMD EPYC).", "r²SCAN relaxation of the glass in the DFT code, 6 runs (105 atoms): 182 to 604 s each on 16 vCPUs (AMD EPYC, Intel Xeon).", "levels of the glass in the DFT code, once with HSE06 and twice with dielectric-dependent PBE0, 6 runs (105 atoms): 257 to 541 s each on 16 vCPUs (AMD EPYC, Intel Xeon).", "melt and quench of the insulator on the channel with PET-MAD, 10 runs (292 atoms): 685 to 6,775 s each on 16 vCPUs (AMD EPYC, Intel Xeon).", "r²SCAN relaxation of the stack in the DFT code, 10 runs (382 atoms): 369 to 1,511 s each on 16 vCPUs (AMD EPYC, Intel Xeon)."]}